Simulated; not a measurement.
{"formula": "LaZn5", "space_group": "P6/mmm", "property": "plasma frequency and Fermi velocity", "method": {"name": "r²SCAN", "program": "The DFT code and BoltzTraP2 26.3.1", "known_error": "In our tests on 28 metals, its plasma frequencies missed the measured ones by 13% in the median and were mostly too high, most of all in the magnets Fe and FeSn, at 1.7 and 2.6 times the measured."}, "notes": ["BoltzTraP2 interpolated the bands from 976 irreducible k-points. The sums over the Fermi surface are at 300 K, without spin–orbit coupling. The plasma frequency is Drude's, unscreened. All electrons are taken to have one mean free path λ, which isn't calculated. Correlations that make electrons heavier are left out."], "caution": "The crystal's structure or ground state is in some doubt; see the notes after the results.", "structure": {"cell": {"a": 5.423, "c": 4.204}, "sites": [["La", "1a", 0, 0, 0], ["Zn", "2c", "1/3", "2/3", 0], ["Zn", "3g", 0.5, 0, 0.5]], "relaxed_in": "r²SCAN", "starting_structure": "a measured one from the Crystallography Open Database"}, "values": {"plasma_frequency_eV": 4.31, "rms_fermi_velocity_1e5_m_per_s": 6.0, "resistivity_times_mean_free_path_1e-16_ohm_m2": 17.2, "lowest_plasma_frequency_eV": 3.96, "highest_plasma_frequency_eV": 4.93, "resistivity_times_mean_free_path_along_best_axis_1e-16_ohm_m2": 13.4, "resistivity_times_mean_free_path_along_worst_axis_1e-16_ohm_m2": 20.0}, "ground_state": {"method": "r²SCAN", "program": "dft", "energy_above_hull_meV_per_atom": 1, "magnetic_order": "none"}, "notes_on_the_results": {"notes": ["The plasma frequency is 3.96 eV in the ab plane and 4.93 along c, with a root mean square of 4.31.", "The resistivity times λ is 20.0 × 10⁻¹⁶ Ω m² in the ab plane and 13.4 along c, with a harmonic mean of 17.2.", "The remaining notes are on the crystal's structure and ground state.", "Learned potentials relaxed some other structures of this formula and put them higher, and DFT didn't calculate them, so one may still be lower."]}, "run_times": {"this_property": ["r²SCAN single point with band energies, 5 runs (6 atoms, 640 k-points): from 10 s (bands at 72 k-points) to 25 s (bands at 320 k-points) on 4 vCPUs, summing to 84 s.", "r²SCAN single point with band energies, 2 runs (6 atoms, 640 k-points): 14 s (bands at 396 k-points) and 32 s (bands at 976 k-points) on 16 vCPUs (Intel Xeon).", "BoltzTraP2, band interpolation and Boltzmann transport, 4 runs (6 atoms, 7 bands): from 9 s (72 irreducible k-points) to 16 s (976 irreducible k-points) on 4 vCPUs (AMD EPYC), summing to 44 s.", "Together these used 21 vCPU-minutes."]}}